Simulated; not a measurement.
{"formula": "K2TiF6", "space_group": "P6_3mc", "property": "Pockels effect", "method": {"name": "r²SCAN perturbation theory for χ⁽²⁾, the Raman tensors, the Born charges and the vibrations at Γ, in a clamped cell at 0 K and at low optical frequency", "program": "The DFT code, with our own scripts for combining those by Veithen, Gonze and Ghosez's formula", "known_error": "In our tests on ten bulk crystals with gaps over 1.5 eV in r²SCAN, a main entry was typically 16% from the measured one and 0.6 to 1.3 times it, but three or four times off against films of AlN and GaN, and other entries were rougher."}, "notes": ["r is in Voigt's notation, with x along a and z along c. Symmetry gives the entries that aren't listed, and all change sign in the inverted crystal.", "Each largest value is over all polarisations of the light and directions of the field. The field's sense, which isn't given, is the one that makes r positive, and its parts' signs follow that.", "A field E changes the refractive index n by −n³rE/2.", "The remaining notes are on the crystal's structure and ground state.", "The gap of a halide in r²SCAN is typically 25 to 35% too narrow, by our tests."], "values": {"largest_r_pm_per_V": 0.62, "largest_n3r_pm_per_V": 2.04, "largest_n3r_over_the_permittivity_along_the_field_pm_per_V": 0.29, "of_the_largest_r": {"light_polarised": "at θ = 90° from z, at any φ", "field": "along c", "electrons_part_pm_per_V": 0.06, "ions_part_pm_per_V": 0.56, "clamped_permittivity_along_the_field": 6.92, "vibrations_that_give_most": [{"frequency_cm-1": 119, "part_pm_per_V": 0.59, "kinetic_energy": "84% on K and 12% on F"}, {"frequency_cm-1": 298, "part_pm_per_V": 0.3, "kinetic_energy": "92% on F"}, {"frequency_cm-1": 266, "part_pm_per_V": -0.24, "kinetic_energy": "76% on F and 23% on Ti"}]}, "r_pm_per_V": {"r13": -0.62, "r51": 0.23, "r33": -0.17}, "electrons_parts_pm_per_V": {"r13": -0.06, "r51": -0.07, "r33": 0.0}, "ions_parts_pm_per_V": {"r13": -0.56, "r51": 0.29, "r33": -0.17}, "refractive_indices_for_light_polarised": {"across c": 1.486, "along c": 1.47}}, "measured": ["Measured on K2TiF6 (P-3m1): refractive index 1.476 (powder, at 589 nm, in the basal plane, grain immersion in white light).", "Measured on K2TiF6 (P-3m1): refractive index 1.456 (powder, at 589 nm, along c, grain immersion in white light).", "Measured on K2TiF6 (P-3m1): refractive index 1.475 (at 589 nm, in the basal plane, optical microscopy)."], "structure": {"cell": {"a": 5.784, "c": 9.248}, "sites": [["K", "2a", 0, 0, 0], ["K", "2b", "1/3", "2/3", 0.2263], ["Ti", "2b", "1/3", "2/3", 0.8389], ["F", "6c", 0.1758, 0.8242, 0.731], ["F", "6c", 0.4837, 0.5163, 0.9595]], "relaxed_in": "r²SCAN", "starting_structure": "a calculated one from the Materials Cloud three-dimensional crystals database, as copied in the data set Massive Atomic Diversity"}, "ground_state": {"method": "r²SCAN", "program": "dft", "energy_above_hull_meV_per_atom": 11, "magnetic_order": "none"}, "notes_on_the_results": {"notes": ["The electrons' response keeps r²SCAN's own gap, which is about 5.5 eV on its k-mesh, though a mesh can miss the band edges. The cell is clamped, as above its acoustic resonances, so the part that a piezoelectric strain adds is left out.", "The product n³r is largest for about the same light and field as r.", "The ratio of n³r to the clamped permittivity along the field is largest for about the same light and field as r.", "The remaining notes are on the crystal's structure and ground state.", "The crystal lies 11 meV per atom above another structure of this formula, a measured one (COD 2310962) in space group P-3m1."]}, "run_times": {"this_property": ["r²SCAN DFPT Raman tensors and χ⁽²⁾ with their ground state (18 atoms, 18 k-points, further k-points of its own for the field's response): 29 s on 16 vCPUs (AMD EPYC).", "r²SCAN DFPT Γ-point phonons, permittivity and Born charges with their ground state (18 atoms, 48 k-points, further k-points of its own for the field's response): 2.0 min on 4 vCPUs (Intel Xeon 6975P-C).", "Together these used 16 vCPU-minutes."]}}